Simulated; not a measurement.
{"formula": "CaV2O4", "space_group": "Fddd", "property": "magnetic ordering temperature, exchange couplings and magnons", "method": {"name": "r²SCAN+U (U = 1 eV on V) fit to collinear orders' energies, with a classical Monte Carlo", "program": "The DFT code and UppASD 6.0.2", "known_error": "On oxides and fluorides with a U it was mostly too low, and came within a quarter of the measured ordering temperature for 7 of 9 in our first test but only 1 of 11 in a second, where it gave 0.1 to 2 times the measured one, and it was far too high for a ferromagnetic iodide."}, "notes": ["These values belong to the calculated collinear order, which may well not be the real one, and another order would have others.", "The couplings are from the energies of collinear orders, with the relaxed crystal held. 24 runs were made, in cells of up to 56 atoms. The k-meshes have 16 to 32 points.", "The Curie–Weiss temperature is much rougher than an ordering temperature, and can have the wrong sign where couplings compete.", "A coupling's neighbours are the number of such pairs that an atom of its first site has, on average.", "With the same couplings, quantum spins S would have mean-field and Curie–Weiss temperatures (S + 1)/S times as large as these classical ones.", "With a U the couplings and magnons may still be too strong. Classical spins order too low, which can hide that in the temperature.", "The remaining notes are on the crystal's structure and ground state.", "In our tests on oxides, the gap in r²SCAN with a U missed measured ones by 0.5 eV on average, and was about as often too wide as too narrow.", "r²SCAN+U can choose the wrong magnetic order, or give one to a crystal that really has none."], "caution": "Some of these results are doubtful; see the notes after them.", "structure": {"origin_choice": 2, "cell": {"a": 8.215, "b": 8.777, "c": 9.33}, "sites": [["Ca", "8a", 0.125, 0.125, 0.125], ["V", "16d", 0.5, 0.5, 0.5], ["O", "32h", 0.0078, 0.0217, 0.7253]], "relaxed_in": "r²SCAN+U (U = 1 eV on V)", "starting_structure": "a calculated one from the Materials Project"}, "values": {"neel_temperature_K": null, "mean_field_temperature_K": null, "curie_weiss_temperature_K": 8.9, "model_keeps_the_order": null, "magnon_bandwidth_meV": null, "mean_spins_with_what_they_induce_μB": {"V": 2.0}, "chief_couplings": [{"pair": "V–V", "distance_Å": 3.01, "neighbours": 2, "spins": "half opposed", "J_meV": -0.6}, {"pair": "V–V", "distance_Å": 3.09, "neighbours": 1, "spins": "opposed", "J_meV": -3.28}, {"pair": "V–V", "distance_Å": 3.13, "neighbours": 1, "spins": "parallel", "J_meV": -3.28}, {"pair": "V–V", "distance_Å": 3.2, "neighbours": 2, "spins": "parallel", "J_meV": 5.68}, {"pair": "V–V", "distance_Å": 5.2, "neighbours": 2, "spins": "opposed", "J_meV": -0.25}, {"pair": "V–V", "distance_Å": 5.22, "neighbours": 2, "spins": "opposed", "J_meV": -0.25}, {"pair": "V–V", "distance_Å": 6.01, "neighbours": 2, "spins": "opposed", "J_meV": -0.8}, {"pair": "V–V", "distance_Å": 6.01, "neighbours": 2, "spins": "opposed", "J_meV": -0.52}, {"pair": "V–V", "distance_Å": 6.4, "neighbours": 2, "spins": "parallel", "J_meV": 0.81}, {"pair": "V–V", "distance_Å": 6.53, "neighbours": 1, "spins": "parallel", "J_meV": -0.41}, {"pair": "V–V", "distance_Å": 6.55, "neighbours": 1, "spins": "opposed", "J_meV": -0.41}, {"pair": "V–V", "distance_Å": 6.88, "neighbours": 1, "spins": "opposed", "J_meV": 0.4}, {"pair": "V–V", "distance_Å": 6.91, "neighbours": 1, "spins": "parallel", "J_meV": 0.4}, {"pair": "V–V", "distance_Å": 6.97, "neighbours": 1, "spins": "parallel", "J_meV": 0.37}, {"pair": "V–V", "distance_Å": 7.0, "neighbours": 1, "spins": "parallel", "J_meV": 0.37}]}, "measured": ["Measured on CaV2O4 (Pnma): Curie-Weiss temperature -418 K (from the magnetic susceptibility, on a single crystal)."], "ground_state": {"method": "r²SCAN+U", "program": "dft", "energy_above_hull_meV_per_atom": 77, "magnetic_order": "antiferromagnetic"}, "notes_on_the_results": {"notes": ["They are fitted to E = −Σ J e·e over pairs of unit vectors, so a positive J favours parallel spins. There are 16 couplings, out to 7.0 Å, which take in those of longer bonds. Of the couplings, 6 are too small to tell from none, and taken as none. The fit misses the energies by 0.27 meV per spin, where those energies span 17 meV per spin. With only 7 of the couplings it misses by 0.65, so the others may be standing in for something else, and the results are rough.", "All of one atom's couplings add up to: V +17.4 meV. In such a sum each counts as positive where it favours this order. In the model, parallel spins lie 7.5 meV per spin above this order, with the structure held.", "Cooled in UppASD, the model ends in a spiral or canted state, 0.43 meV per spin below this order. That gain is 4.7% of the cooled state's energy. In that state the V–V pairs at 3.09 Å that are opposed in this order have a mean cosine of −0.43, and the V–V pairs at 3.13 Å that are parallel in this order have a mean cosine of −0.43. The gain is under twice what the fit misses its own energies by, so it doesn't show which state is really lower.", "In a classical Monte Carlo (UppASD) the cooled state orders at 31 K, against 70 K in mean field. Since that state isn't the collinear order that was calculated, neither of its temperatures is given as a value.", "The remaining notes are on the crystal's structure and ground state.", "The crystal's relaxation began in space group I4_1/amd with 14 atoms in the primitive cell, and didn't keep that symmetry.", "The crystal lies 77 meV per atom above another structure of this formula, one from the Materials Project in space group P2_1/c."]}, "run_times": {"this_property": ["r²SCAN+U single point, 3 runs (28 atoms, 32 k-points, spin-polarised): 27 to 45 s each on 4 vCPUs (AMD EPYC), summing to 1.7 min.", "r²SCAN+U single point, 21 runs (spin-polarised): from 17 s (28 atoms, 32 k-points) to 1.8 min (56 atoms, 3×3×3 k-mesh) on 16 vCPUs (AMD EPYC), summing to 16 min.", "UppASD, classical Heisenberg Monte Carlo temperature scan with the model's ground state (8 spins and 88 couplings per cell, supercells of some thousands of spins): 54 s on 16 vCPUs (AMD EPYC).", "Together these used 4.7 vCPU-hours."]}}